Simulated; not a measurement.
{"formula": "CsCuCrCl6", "space_group": "C2", "property": "band gap", "method": {"name": "HSE06, without phonons or spin–orbit coupling", "program": "dft", "known_error": "In our tests on 44 magnetic insulators of 3d metals, HSE06 missed the measured gap, mostly an edge of absorption, by 0.7 eV on average, and was usually too wide."}, "notes": ["Whether the gap is direct is judged in the zone of the magnetic cell, which is twice as large as the crystal's primitive cell and folds its bands.", "Excitations within a partly filled d shell can absorb light far below this gap.", "The remaining notes are on the crystal's structure and ground state.", "r²SCAN binds monovalent Cu in halides too weakly against divalent Cu and the metal, by 0.3 to 0.5 eV for each Cu atom in our tests against measurement. So it makes the real CuCl, CuBr and CuI unstable, and halides with less Cu too stable.", "r²SCAN+U+rVV10 can choose the wrong magnetic order, or give one to a crystal that really has none."], "caution": "The crystal's structure or ground state is in some doubt; see the notes after the results.", "structure": {"cell": {"a": 6.394, "b": 10.364, "c": 7.787, "beta": 92.9}, "sites": [["Cs", "2a", 0, 0, 0], ["Cu", "2b", 0, 0.3052, 0.5], ["Cr", "2b", 0, 0.6425, 0.5], ["Cl", "4c", 0.128, 0.4687, 0.6758], ["Cl", "4c", 0.1588, 0.7865, 0.6931], ["Cl", "4c", 0.1893, 0.1499, 0.6536]], "relaxed_in": "r²SCAN+U+rVV10 (U = 1 eV on Cr)", "starting_structure": "a calculated one from the Alexandria database"}, "values": {"band_gap_eV": 2.87, "gap_type": "indirect, but nearly direct", "least_direct_gap_eV": 2.9, "sizes_of_the_largest_moments_within_atomic_spheres_μB": {"Cr": 2.73, "Cu": 0.68}}, "ground_state": {"method": "r²SCAN+U+rVV10", "program": "dft", "energy_above_hull_meV_per_atom": 61, "band_gap_eV": 0.96, "magnetic_order": "antiferromagnetic"}, "notes_on_the_results": {"notes": ["The remaining notes are on the crystal's structure and ground state.", "The crystal's relaxation began in space group P312 with 9 atoms in the primitive cell, and didn't keep that symmetry."]}, "run_times": {"this_property": ["HSE06 single point with band energies (18 atoms, 18 k-points, bands at 4 k-points, spin-polarised): 53 s on 16 vCPUs (Intel Xeon)."]}}